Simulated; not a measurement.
{"series": "The ions of IrO2X2, in the gas", "what_changes": "the ligand X", "about": "These values are gathered from the members' own records, and the series may have further members that aren't given here. A pair of members is compared in the methods that have both. The methods disagree on it if two put it in opposite orders, each by more than any stated margin, and it's otherwise too close to tell if one is within that margin. Signs are counted likewise. A percentage is null where the mean size is within the margin. Agreement between methods doesn't show that they're right.", "quantities": [{"quantity": "the vertical ionisation energy, in eV", "methods_and_checks": ["Single points in PySCF, in a triple-zeta basis with diffuse functions (quadruple zeta for CCSD(T)), on ωB97X-D3(BJ) structures, with a shared spin–orbit shift and, unless the value is vertical, zero-point energy. A member may never have been made. The check that follows covers only the members that are marked as within it. On 24 measured vertical ionisation energies of transition metals' compounds (d⁰ and d¹⁰ halides and oxides, metallocenes and two carbonyls), ωB97M-V is off by a mean of 0.22 eV (2.3%), which passes the limit of 5% that was set beforehand, as do its trends."], "members": [{"member": "IrO2H2 (X = H)", "note": "ωB97M-V is 0.58 eV from CCSD(T) for this value, so the main value is unsure.", "ωB97M-V": 9.79, "PBE0-D3(BJ)": 9.72, "r²SCAN-D4": 9.49, "B2GP-PLYP-D3(BJ)": 8.96, "CCSD(T)": 9.21}, {"member": "IrO2F2 (X = F)", "note": "ωB97M-V is 0.62 eV from CCSD(T) for this value, so the main value is unsure. CCSD(T) is unsure, since its triples move it by 0.67 eV for this value. Its own record has more doubts.", "ωB97M-V": 11.2, "PBE0-D3(BJ)": 11.07, "r²SCAN-D4": 10.68, "B2GP-PLYP-D3(BJ)": 10.09, "CCSD(T)": 10.58}, {"member": "IrO2Cl2 (X = Cl)", "note": "ωB97M-V is 0.61 eV from CCSD(T) for this value, so the main value is unsure. CCSD(T) is unsure, since its triples move it by 0.63 eV for this value. Its own record has more doubts.", "ωB97M-V": 10.28, "PBE0-D3(BJ)": 10.1, "r²SCAN-D4": 9.76, "B2GP-PLYP-D3(BJ)": 9.14, "CCSD(T)": 9.67}, {"member": "IrO2Br2 (X = Br)", "note": "ωB97M-V is 0.63 eV from CCSD(T) for this value, so the main value is unsure. CCSD(T) is unsure, since its triples move it by 0.63 eV for this value. Its own record has more doubts.", "ωB97M-V": 9.87, "PBE0-D3(BJ)": 9.66, "r²SCAN-D4": 9.32, "B2GP-PLYP-D3(BJ)": 8.69, "CCSD(T)": 9.24}, {"member": "IrO2I2 (X = I)", "note": "ωB97M-V is 0.68 eV from CCSD(T) for this value, so the main value is unsure. CCSD(T) is unsure, since its triples move it by 0.63 eV for this value. Its own record has more doubts.", "ωB97M-V": 9.27, "PBE0-D3(BJ)": 9.02, "r²SCAN-D4": 8.7, "B2GP-PLYP-D3(BJ)": 8.08, "CCSD(T)": 8.6}, {"member": "IrO2(OH)2 (X = OH, hydroxo)", "note": "ωB97M-V is 0.65 eV from CCSD(T) for this value, so the main value is unsure. CCSD(T) is unsure, since its triples move it by 0.70 eV for this value.", "ωB97M-V": 9.86, "PBE0-D3(BJ)": 9.67, "r²SCAN-D4": 9.27, "B2GP-PLYP-D3(BJ)": 8.81, "CCSD(T)": 9.21}], "agreement": {"margin": 0.05, "all methods": {"on_each_member's_sign": {"agree": 6, "disagree": 0}, "on_each_pair's_order": {"agree": 12, "disagree": 2, "too_close_to_tell": 1}}, "PBE0-D3(BJ) against ωB97M-V": {"on_each_member's_sign": {"agree": 6, "disagree": 0}, "on_each_pair's_order": {"agree": 12, "disagree": 1, "too_close_to_tell": 2}, "mean_difference": -0.172, "mean_absolute_difference_as_percent_of_the_mean_size": 1.7, "mean_absolute_difference_in_changes_between_members_as_percent_of_their_mean_size": 10.3}, "r²SCAN-D4 against ωB97M-V": {"on_each_member's_sign": {"agree": 6, "disagree": 0}, "on_each_pair's_order": {"agree": 12, "disagree": 2, "too_close_to_tell": 1}, "mean_difference": -0.508, "mean_absolute_difference_as_percent_of_the_mean_size": 5.1, "mean_absolute_difference_in_changes_between_members_as_percent_of_their_mean_size": 14.6}, "B2GP-PLYP-D3(BJ) against ωB97M-V": {"on_each_member's_sign": {"agree": 6, "disagree": 0}, "on_each_pair's_order": {"agree": 12, "disagree": 2, "too_close_to_tell": 1}, "mean_difference": -1.08, "mean_absolute_difference_as_percent_of_the_mean_size": 10.8, "mean_absolute_difference_in_changes_between_members_as_percent_of_their_mean_size": 19.9}, "CCSD(T) against ωB97M-V": {"on_each_member's_sign": {"agree": 6, "disagree": 0}, "on_each_pair's_order": {"agree": 12, "disagree": 0, "too_close_to_tell": 3}, "mean_difference": -0.627, "mean_absolute_difference_as_percent_of_the_mean_size": 6.2, "mean_absolute_difference_in_changes_between_members_as_percent_of_their_mean_size": 5.2}}}, {"quantity": "the adiabatic ionisation energy, in eV", "methods_and_checks": ["Single points in PySCF, in a triple-zeta basis with diffuse functions (quadruple zeta for CCSD(T)), on ωB97X-D3(BJ) structures, with a shared spin–orbit shift and, unless the value is vertical, zero-point energy. A member may never have been made. Each ion has the lowest form that any start reached. Other isomers weren't searched for, and may lie lower. The check that follows covers only the members that are marked as within it. On 23 measured adiabatic ionisation energies of transition metals' compounds (small oxides, carbonyls, Cp compounds and three monofluorides), ωB97M-V is off by a mean of 0.22 eV (2.9%), which passes the limit of 5% that was set beforehand, as do its trends."], "members": [{"member": "IrO2H2 (X = H)", "note": "ωB97M-V is 0.37 eV from CCSD(T) for this value, so the main value is unsure.", "ωB97M-V": 9.4, "PBE0-D3(BJ)": 9.36, "r²SCAN-D4": 9.24, "B2GP-PLYP-D3(BJ)": 8.83, "CCSD(T)": 9.03}, {"member": "IrO2F2 (X = F)", "note": "In the reference determinant of B2GP-PLYP-D3(BJ), IrO2F2 is a mixture of spins (⟨S²⟩ is 0.92, against 0.75 for a pure doublet), which makes B2GP-PLYP-D3(BJ) less sure.", "ωB97M-V": 10.9, "PBE0-D3(BJ)": 10.8, "r²SCAN-D4": 10.56, "B2GP-PLYP-D3(BJ)": 10.12, "CCSD(T)": 10.55}, {"member": "IrO2Cl2 (X = Cl)", "note": "ωB97M-V is 0.38 eV from CCSD(T) for this value, so the main value is unsure. In the reference determinant of B2GP-PLYP-D3(BJ), IrO2Cl2 is a mixture of spins (⟨S²⟩ is 0.96, against 0.75 for a pure doublet), which makes B2GP-PLYP-D3(BJ) less sure.", "ωB97M-V": 10.07, "PBE0-D3(BJ)": 9.94, "r²SCAN-D4": 9.73, "B2GP-PLYP-D3(BJ)": 9.21, "CCSD(T)": 9.69}, {"member": "IrO2Br2 (X = Br)", "note": "ωB97M-V is 0.39 eV from CCSD(T) for this value, so the main value is unsure. In the reference determinant of B2GP-PLYP-D3(BJ), IrO2Br2 is a mixture of spins (⟨S²⟩ is 0.98, against 0.75 for a pure doublet), which makes B2GP-PLYP-D3(BJ) less sure.", "ωB97M-V": 9.67, "PBE0-D3(BJ)": 9.52, "r²SCAN-D4": 9.33, "B2GP-PLYP-D3(BJ)": 8.78, "CCSD(T)": 9.27}, {"member": "IrO2I2 (X = I)", "note": "IrO2I2⁺ has 1 stretched or broken Ir–I bond (4.00 Å) and 1 new I–I contact at a bonding distance (2.63 Å). So this value isn't comparable with an intact ion's. In r²SCAN-D4 the adiabatic ionisation energy is above the vertical one, by up to 0.10 eV in electronic energy, which a method's own lowest structures and states couldn't give. These are single points on ωB97X-D3(BJ)'s, so at least one of the two values is poor there. In the reference determinant of B2GP-PLYP-D3(BJ), IrO2I2 is a mixture of spins (⟨S²⟩ is 1.01, against 0.75 for a pure doublet), which makes B2GP-PLYP-D3(BJ) less sure.", "ωB97M-V": 8.71, "PBE0-D3(BJ)": 8.81, "r²SCAN-D4": 8.93, "B2GP-PLYP-D3(BJ)": 8.31, "CCSD(T)": 8.47}, {"member": "IrO2(OH)2 (X = OH, hydroxo)", "note": "ωB97M-V is 0.36 eV from CCSD(T) for this value, so the main value is unsure.", "ωB97M-V": 9.56, "PBE0-D3(BJ)": 9.41, "r²SCAN-D4": 9.16, "B2GP-PLYP-D3(BJ)": 8.86, "CCSD(T)": 9.2}], "agreement": {"margin": 0.05, "all methods": {"on_each_member's_sign": {"agree": 6, "disagree": 0}, "on_each_pair's_order": {"agree": 12, "disagree": 2, "too_close_to_tell": 1}}, "PBE0-D3(BJ) against ωB97M-V": {"on_each_member's_sign": {"agree": 6, "disagree": 0}, "on_each_pair's_order": {"agree": 14, "disagree": 0, "too_close_to_tell": 1}, "mean_difference": -0.0783, "mean_absolute_difference_as_percent_of_the_mean_size": 1.1, "mean_absolute_difference_in_changes_between_members_as_percent_of_their_mean_size": 12.3}, "r²SCAN-D4 against ωB97M-V": {"on_each_member's_sign": {"agree": 6, "disagree": 0}, "on_each_pair's_order": {"agree": 14, "disagree": 1}, "mean_difference": -0.227, "mean_absolute_difference_as_percent_of_the_mean_size": 3.1, "mean_absolute_difference_in_changes_between_members_as_percent_of_their_mean_size": 27.9}, "B2GP-PLYP-D3(BJ) against ωB97M-V": {"on_each_member's_sign": {"agree": 6, "disagree": 0}, "on_each_pair's_order": {"agree": 12, "disagree": 1, "too_close_to_tell": 2}, "mean_difference": -0.7, "mean_absolute_difference_as_percent_of_the_mean_size": 7.2, "mean_absolute_difference_in_changes_between_members_as_percent_of_their_mean_size": 26.0}, "CCSD(T) against ωB97M-V": {"on_each_member's_sign": {"agree": 6, "disagree": 0}, "on_each_pair's_order": {"agree": 15, "disagree": 0}, "mean_difference": -0.35, "mean_absolute_difference_as_percent_of_the_mean_size": 3.6, "mean_absolute_difference_in_changes_between_members_as_percent_of_their_mean_size": 6.9}}}, {"quantity": "the adiabatic electron affinity, in eV", "methods_and_checks": ["Single points in PySCF, in a triple-zeta basis with diffuse functions (quadruple zeta for CCSD(T)), on ωB97X-D3(BJ) structures, with a shared spin–orbit shift and, unless the value is vertical, zero-point energy. A member may never have been made. Each ion has the lowest form that any start reached. Other isomers weren't searched for, and may lie lower. The check that follows covers only the members that are marked as within it. On 36 measured adiabatic electron affinities of transition metals' compounds (mostly oxides and carbonyls, with only two halides), ωB97M-V is off by a mean of 0.20 eV (9.8%), which passes the limit of 12% that was set beforehand, as do its trends."], "members": [{"member": "IrO2H2 (X = H)", "note": "The methods disagree on the spin of IrO2H2⁻: the singlet is lower in B2GP-PLYP-D3(BJ), by up to 0.18 eV. The relaxed IrO2H2⁻ is taken as the triplet in every method.", "ωB97M-V": 1.91, "PBE0-D3(BJ)": 1.81, "r²SCAN-D4": 1.71, "B2GP-PLYP-D3(BJ)": 1.55, "CCSD(T)": 1.75}, {"member": "IrO2F2 (X = F)", "note": "ωB97M-V is 0.36 eV from CCSD(T) for this value, so the main value is unsure. In the reference determinant of B2GP-PLYP-D3(BJ), IrO2F2 is a mixture of spins (⟨S²⟩ is 0.92, against 0.75 for a pure doublet), which makes B2GP-PLYP-D3(BJ) less sure.", "ωB97M-V": 4.4, "PBE0-D3(BJ)": 4.23, "r²SCAN-D4": 4.07, "B2GP-PLYP-D3(BJ)": 4.89, "CCSD(T)": 4.76}, {"member": "IrO2Cl2 (X = Cl)", "note": "ωB97M-V is 0.38 eV from CCSD(T) for this value, so the main value is unsure. In the reference determinant of B2GP-PLYP-D3(BJ), IrO2Cl2 is a mixture of spins (⟨S²⟩ is 0.96, against 0.75 for a pure doublet), which makes B2GP-PLYP-D3(BJ) less sure.", "ωB97M-V": 4.29, "PBE0-D3(BJ)": 4.08, "r²SCAN-D4": 3.96, "B2GP-PLYP-D3(BJ)": 4.82, "CCSD(T)": 4.67}, {"member": "IrO2Br2 (X = Br)", "note": "ωB97M-V is 0.36 eV from CCSD(T) for this value, so the main value is unsure. In the reference determinant of B2GP-PLYP-D3(BJ), IrO2Br2 is a mixture of spins (⟨S²⟩ is 0.98, against 0.75 for a pure doublet), which makes B2GP-PLYP-D3(BJ) less sure.", "ωB97M-V": 4.23, "PBE0-D3(BJ)": 4.02, "r²SCAN-D4": 3.89, "B2GP-PLYP-D3(BJ)": 4.72, "CCSD(T)": 4.59}, {"member": "IrO2I2 (X = I)", "note": "In the reference determinant of B2GP-PLYP-D3(BJ), IrO2I2 is a mixture of spins (⟨S²⟩ is 1.01, against 0.75 for a pure doublet), which makes B2GP-PLYP-D3(BJ) less sure.", "ωB97M-V": 4.06, "PBE0-D3(BJ)": 3.86, "r²SCAN-D4": 3.74, "B2GP-PLYP-D3(BJ)": 4.47, "CCSD(T)": 4.36}, {"member": "IrO2(OH)2 (X = OH, hydroxo)", "note": "ωB97M-V is 0.35 eV from CCSD(T) for this value, so the main value is unsure.", "ωB97M-V": 2.99, "PBE0-D3(BJ)": 2.81, "r²SCAN-D4": 2.69, "B2GP-PLYP-D3(BJ)": 3.34, "CCSD(T)": 3.34}], "agreement": {"margin": 0.05, "all methods": {"on_each_member's_sign": {"agree": 6, "disagree": 0}, "on_each_pair's_order": {"agree": 15, "disagree": 0}}, "PBE0-D3(BJ) against ωB97M-V": {"on_each_member's_sign": {"agree": 6, "disagree": 0}, "on_each_pair's_order": {"agree": 15, "disagree": 0}, "mean_difference": -0.178, "mean_absolute_difference_as_percent_of_the_mean_size": 4.9, "mean_absolute_difference_in_changes_between_members_as_percent_of_their_mean_size": 4.2}, "r²SCAN-D4 against ωB97M-V": {"on_each_member's_sign": {"agree": 6, "disagree": 0}, "on_each_pair's_order": {"agree": 15, "disagree": 0}, "mean_difference": -0.303, "mean_absolute_difference_as_percent_of_the_mean_size": 8.3, "mean_absolute_difference_in_changes_between_members_as_percent_of_their_mean_size": 4.8}, "B2GP-PLYP-D3(BJ) against ωB97M-V": {"on_each_member's_sign": {"agree": 6, "disagree": 0}, "on_each_pair's_order": {"agree": 15, "disagree": 0}, "mean_difference": 0.318, "mean_absolute_difference_as_percent_of_the_mean_size": 12.0, "mean_absolute_difference_in_changes_between_members_as_percent_of_their_mean_size": 30.0}, "CCSD(T) against ωB97M-V": {"on_each_member's_sign": {"agree": 6, "disagree": 0}, "on_each_pair's_order": {"agree": 15, "disagree": 0}, "mean_difference": 0.265, "mean_absolute_difference_as_percent_of_the_mean_size": 8.7, "mean_absolute_difference_in_changes_between_members_as_percent_of_their_mean_size": 17.5}}}, {"quantity": "the peak of the total cross section for ionisation by electrons, in Å²", "methods_and_checks": ["The binary-encounter-Bethe (BEB) model, on PySCF's Hartree–Fock orbitals with its threshold moved to DFT's ionisation energy, or on G₀W₀'s levels from ωB97X-D3(BJ). Both have core potentials beyond Ne. On 1 measured peak cross section of a transition metal's compound, BEB on Hartree–Fock's levels is off by 0.30 Å² (2.0%), but that is too few to judge."], "members": [{"member": "IrO2H2 (X = H)", "BEB on Hartree–Fock's levels": 7.74, "BEB on G₀W₀'s levels": 9.18}, {"member": "IrO2F2 (X = F)", "note": "In the reference determinant of B2GP-PLYP-D3(BJ), IrO2F2 is a mixture of spins (⟨S²⟩ is 0.92, against 0.75 for a pure doublet), which makes B2GP-PLYP-D3(BJ) less sure.", "BEB on Hartree–Fock's levels": 8.15, "BEB on G₀W₀'s levels": 10.0}, {"member": "IrO2Cl2 (X = Cl)", "note": "In the reference determinant of B2GP-PLYP-D3(BJ), IrO2Cl2 is a mixture of spins (⟨S²⟩ is 0.96, against 0.75 for a pure doublet), which makes B2GP-PLYP-D3(BJ) less sure.", "BEB on Hartree–Fock's levels": 12.2, "BEB on G₀W₀'s levels": 14.4}, {"member": "IrO2Br2 (X = Br)", "note": "In the reference determinant of B2GP-PLYP-D3(BJ), IrO2Br2 is a mixture of spins (⟨S²⟩ is 0.98, against 0.75 for a pure doublet), which makes B2GP-PLYP-D3(BJ) less sure.", "BEB on Hartree–Fock's levels": 13.9, "BEB on G₀W₀'s levels": 16.0}, {"member": "IrO2I2 (X = I)", "note": "In the reference determinant of B2GP-PLYP-D3(BJ), IrO2I2 is a mixture of spins (⟨S²⟩ is 1.01, against 0.75 for a pure doublet), which makes B2GP-PLYP-D3(BJ) less sure.", "BEB on Hartree–Fock's levels": 16.1, "BEB on G₀W₀'s levels": 18.4}, {"member": "IrO2(OH)2 (X = OH, hydroxo)", "BEB on Hartree–Fock's levels": 9.95, "BEB on G₀W₀'s levels": 12.2}], "agreement": {"BEB on G₀W₀'s levels against BEB on Hartree–Fock's levels": {"on_each_member's_sign": {"agree": 6, "disagree": 0}, "on_each_pair's_order": {"agree": 15, "disagree": 0}, "mean_difference": 2.02, "mean_absolute_difference_as_percent_of_the_mean_size": 17.8, "mean_absolute_difference_in_changes_between_members_as_percent_of_their_mean_size": 9.1}}}, {"quantity": "the mean static electronic polarisability, in Å³", "methods_and_checks": ["ωB97M-V without its VV10 term, in PySCF, with all electrons in x2c-TZVPPall and diffuse functions. The polarisability is the electronic part alone, from the dipole in small static fields. The check that follows covers only the members that are marked as within it. On 16 measured polarisabilities (of hydrides, halides, three metallocenes and OsO4), ωB97M-V is off by a mean of 0.31 Å³ (3.6%), which passes the limit of 6% that was set beforehand, as do its trends."], "members": [{"member": "IrO2H2 (X = H)", "ωB97M-V": 6.7}, {"member": "IrO2F2 (X = F)", "note": "In the reference determinant of B2GP-PLYP-D3(BJ), IrO2F2 is a mixture of spins (⟨S²⟩ is 0.92, against 0.75 for a pure doublet), which makes B2GP-PLYP-D3(BJ) less sure.", "ωB97M-V": 6.76}, {"member": "IrO2Cl2 (X = Cl)", "note": "In the reference determinant of B2GP-PLYP-D3(BJ), IrO2Cl2 is a mixture of spins (⟨S²⟩ is 0.96, against 0.75 for a pure doublet), which makes B2GP-PLYP-D3(BJ) less sure.", "ωB97M-V": 11.1}, {"member": "IrO2Br2 (X = Br)", "note": "In the reference determinant of B2GP-PLYP-D3(BJ), IrO2Br2 is a mixture of spins (⟨S²⟩ is 0.98, against 0.75 for a pure doublet), which makes B2GP-PLYP-D3(BJ) less sure.", "ωB97M-V": 13.2}, {"member": "IrO2I2 (X = I)", "note": "In the reference determinant of B2GP-PLYP-D3(BJ), IrO2I2 is a mixture of spins (⟨S²⟩ is 1.01, against 0.75 for a pure doublet), which makes B2GP-PLYP-D3(BJ) less sure.", "ωB97M-V": 17.0}, {"member": "IrO2(OH)2 (X = OH, hydroxo)", "ωB97M-V": 8.22}]}]}